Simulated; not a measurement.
{"formula": "Bi3TeS2", "space_group": "P-3m1", "property": "plasma frequency and Fermi velocity", "method": {"name": "r²SCAN+rVV10", "program": "The DFT code and BoltzTraP2 26.3.1", "known_error": "In our tests on 28 metals, its plasma frequencies missed the measured ones by 13% in the median and were mostly too high, most of all in the magnets Fe and FeSn, at 1.7 and 2.6 times the measured."}, "notes": ["BoltzTraP2 interpolated the bands from 3596 irreducible k-points. The sums over the Fermi surface are at 300 K, without spin–orbit coupling. The plasma frequency is Drude's, unscreened. All electrons are taken to have one mean free path λ, which isn't calculated. Correlations that make electrons heavier are left out.", "The remaining notes are on the crystal's structure and ground state.", "The ground state's two gaps alone don't show whether spin–orbit coupling has inverted the bands."], "caution": "Some of these results are doubtful; see the notes after them.", "structure": {"cell": {"a": 4.193, "c": 23.684}, "sites": [["Bi", "2c", 0, 0, 0.1115], ["Bi", "2d", "1/3", "2/3", 0.2606], ["Bi", "2d", "1/3", "2/3", 0.5372], ["Te", "2c", 0, 0, 0.3375], ["S", "2d", "1/3", "2/3", 0.0561], ["S", "2d", "1/3", "2/3", 0.8127]], "relaxed_in": "r²SCAN+rVV10", "starting_structure": "a calculated one, made by putting other elements into a structure from the Materials Project or the Crystallography Open Database and relaxing it with the learned potential PET-OMat"}, "values": {"plasma_frequency_eV": 0.34, "rms_fermi_velocity_1e5_m_per_s": 1.8, "resistivity_times_mean_free_path_1e-16_ohm_m2": 910, "lowest_plasma_frequency_eV": 0.07, "highest_plasma_frequency_eV": 0.41, "resistivity_times_mean_free_path_along_best_axis_1e-16_ohm_m2": 617, "resistivity_times_mean_free_path_along_worst_axis_1e-16_ohm_m2": null}, "ground_state": {"method": "r²SCAN+rVV10", "program": "dft", "energy_above_hull_meV_per_atom": 36, "magnetic_order": "none"}, "notes_on_the_results": {"notes": ["The plasma frequency is 0.41 eV in the ab plane and 0.07 along c, with a root mean square of 0.34.", "The resistivity times λ is 617 × 10⁻¹⁶ Ω m² in the ab plane and 19000 along c, with a harmonic mean of 910. A product of over 999 isn't given as a value, since it is only rough, and the k-mesh's noise can make it far too low.", "A plasma frequency under 0.2 eV may be mostly the k-mesh's noise.", "In this method it has few carriers, whose number rests on a slight overlap of the bands, so these figures are only rough.", "The remaining notes are on the crystal's structure and ground state.", "The ground state's bands, in r²SCAN+rVV10, touch or overlap only slightly, and that functional can close a real gap."]}, "run_times": {"this_property": ["r²SCAN+rVV10 single point with band energies, 13 runs (12 atoms, 200 k-points): from 7 s (bands at 32 k-points) to 63 s (bands at 1,342 k-points) on 16 vCPUs (AMD EPYC), summing to 6.5 min.", "BoltzTraP2, band interpolation and Boltzmann transport, 5 runs (12 atoms, 5 bands): from 2 s (32 irreducible k-points) to 10 s (1,342 irreducible k-points) on 4 vCPUs (Intel Xeon), summing to 19 s.", "BoltzTraP2, band interpolation and Boltzmann transport (12 atoms, 5 bands, 3,596 irreducible k-points): 54 s on 32 vCPUs (AMD EPYC).", "Together these used 2.2 vCPU-hours."]}}